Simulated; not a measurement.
{"formula": "Sc4AsSeS2", "space_group": "P2/m", "property": "relaxed structure and formation energy", "method": {"name": "r²SCAN", "program": "dft", "known_error": "On compounds other than oxides and halides in our tests, it missed measured formation enthalpies by 0.06 eV per atom and volumes by 1.6% on average. Its competing phases and elements may have used any of our builds. Put on one zero, their energies agreed within 0.13 meV per atom in nine of ten, but about one magnetic run in fifty ended in another state."}, "notes": ["A learned potential took the relaxation's first steps, and DFT finished it. No distortion of lower symmetry was looked for, except any that an order of spins or orbitals brings, so the crystal may be unstable against one.", "The hull is built from a list of measured and predicted phases of these elements, in the same method. Most of those were relaxed by a learned potential and then loosely by DFT, which in a few left the potential's cell as it was.", "In our tests the cohesive energies of 22 transition metals missed by 0.4 eV per atom on average, and a compound carries its elements' errors in proportion.", "The states at the Fermi level are averaged over about 0.1 eV.", "A label such as Sc1 counts that element's sites, in the structure's order.", "The formation energy is relative to hcp Sc (ferromagnetic in r²SCAN, unlike the real metal; the moments lower that metal by about 40 meV per Sc atom), black As (not its usual form), trigonal Se and orthorhombic S₈.", "Our list of phases has no other structure of this formula, so none was compared."], "structure": {"cell": {"a": 6.543, "b": 3.766, "c": 6.552, "beta": 109.37}, "sites": [["Sc", "2m", 0.2679, 0, 0.7662], ["Sc", "2n", 0.2591, 0.5, 0.2436], ["As", "1a", 0, 0, 0], ["Se", "1f", 0, 0.5, 0.5], ["S", "1e", 0.5, 0.5, 0], ["S", "1g", 0.5, 0, 0.5]], "relaxed_in": "r²SCAN", "before_relaxation": {"source": "a calculated one from the Alexandria database", "space_group": "P2/m", "cell": {"a": 6.563, "b": 3.769, "c": 6.565, "beta": 109.2}, "sites": [["Sc", "2m", 0.2697, 0, 0.7665], ["Sc", "2n", 0.2614, 0.5, 0.2441], ["As", "1a", 0, 0, 0], ["Se", "1f", 0, 0.5, 0.5], ["S", "1e", 0.5, 0.5, 0], ["S", "1g", 0.5, 0, 0.5]]}}, "values": {"formation_energy_eV_per_atom": -1.926, "energy_above_hull_meV_per_atom": 22, "cohesive_energy_eV_per_atom": 5.35, "band_gap_eV": 0.0, "states_at_fermi_level_per_eV_per_atom": 0.46, "unenhanced_sommerfeld_coefficient_mJ_per_K2_per_mol_of_atoms": 1.09, "density_g_per_cm3": 4.34, "volume_Å3_per_atom": 19.04, "magnetic_order": "none", "dimensions_of_bonding": 3, "is_polar": false, "nearest_neighbours_Å": {"Sc–S": 2.58, "Sc–As": 2.68, "Sc–Se": 2.75}, "neighbours": {"Sc1": "3 S (2 at 2.58 and 1 at 2.67 Å), 1 As at 2.68 Å, 2 Se at 2.76 Å and 7 Sc at 3.53 to 3.77 Å [ScS₃AsSe₂ octahedron, angles 86 to 94°]", "Sc2": "3 S (1 at 2.59 and 2 at 2.66 Å), 2 As at 2.68 Å, 1 Se at 2.75 Å and 12 Sc at 3.64 to 3.91 Å [ScS₃As₂Se octahedron]", "As": "6 Sc at 2.68 Å", "Se": "6 Sc (2 at 2.75 and 4 at 2.76 Å)", "S1": "6 Sc (4 at 2.58 and 2 at 2.59 Å)", "S2": "6 Sc (4 at 2.66 and 2 at 2.67 Å)"}, "lowest_mixture_of_other_formulas": [{"formula": "Sc2SeS", "space_group": "P6_3/mmc", "share_of_atoms": 0.5, "formation_energy_eV_per_atom": -2.017, "structure_is_by_analogy": true}, {"formula": "Sc3As2S", "space_group": "Immm", "share_of_atoms": 0.375, "formation_energy_eV_per_atom": -1.797, "structure_is_from": "OQMD"}, {"formula": "ScS", "space_group": "P6_3/mmc", "share_of_atoms": 0.125, "formation_energy_eV_per_atom": -2.123, "structure_is_by_analogy": true}], "energy_above_that_mixture_meV_per_atom": 22}, "notes_on_the_results": {"notes": ["Through its 1 As, 2 Se and 3 S, Sc1 shares edges with 12 Sc, and corners with 6 Sc (Sc–S/As/Se–Sc 180°). Through its 2 As, 1 Se and 3 S, Sc2 shares edges with 12 Sc, and corners with 6 Sc (Sc–S/As/Se–Sc 180°).", "No lower state came from starting with parallel spins."]}, "run_times": {"relaxation_and_ground_state": ["The learned potential PET-MAD, first guess at the structure, which DFT may not use (8 atoms): 13 s on 4 vCPUs (AMD EPYC).", "r²SCAN single point, 4 runs (8 atoms): from 12 s (240 k-points, light settings) to 22 s (240 k-points, spin-polarised, light settings) on 4 vCPUs (AMD EPYC), summing to 67 s.", "r²SCAN single point (8 atoms, 616 k-points): 9 s on 16 vCPUs (AMD EPYC).", "r²SCAN relaxation (8 atoms, 250 k-points, 6 steps): 12 s on 16 vCPUs (AMD EPYC).", "r²SCAN single point with band energies (8 atoms, 288 k-points, bands at 394 k-points): 11 s on 16 vCPUs (AMD EPYC).", "Together these used 14 vCPU-minutes."]}}